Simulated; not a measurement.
{"formula": "Rb2ZrF6", "space_group": "Cmcm", "property": "electric field gradients and quadrupole couplings", "method": {"name": "r²SCAN", "program": "dft", "known_error": "In our tests on 74 crystals, 83 quadrupole couplings of various elements lay typically 10% from the measured ones, and within 25% four times in five, though small ones can be far off."}, "notes": ["The gradients are for atoms at rest. Vzz is the tensor's principal value of largest size. A coupling is the size of eQVzz/h, for the isotope's tabulated quadrupole moment Q (Stone, IAEA, INDC(NDS)-0833, 2021). A site's number counts its element's sites in the structure's order.", "The remaining notes are on the crystal's structure and ground state.", "The gap of a halide in r²SCAN is typically 25 to 35% too narrow, by our tests."], "caution": "Some of these results are doubtful; see the notes after them.", "structure": {"cell": {"a": 6.787, "b": 11.958, "c": 7.006}, "sites": [["Rb", "8f", 0, 0.1556, 0.0007], ["Zr", "4c", 0, 0.451, 0.25], ["F", "8f", 0, 0.4042, 0.5452], ["F", "8g", 0.1833, 0.3097, 0.25], ["F", "8g", 0.2164, 0.0092, 0.25]], "relaxed_in": "r²SCAN", "starting_structure": "a guess, made by putting other elements into another crystal's structure, and relaxing or resizing it with learned potentials"}, "values": {"sites": {"Rb": {"Vzz_1e21_V_per_m2": 2.06, "asymmetry": 0.31, "Vzz_axis": "at 52° to its shortest bond (to F)", "isotope": "87Rb", "quadrupole_coupling_size_MHz": 6.65, "highest_NQR_line_MHz": 3.38}, "Zr": {"Vzz_1e21_V_per_m2": -9.05, "asymmetry": 0.83, "isotope": "91Zr", "quadrupole_coupling_size_MHz": 38.5, "highest_NQR_line_MHz": 10.5}, "F1": {"Vzz_1e21_V_per_m2": 5.57, "asymmetry": 0.49}, "F2": {"Vzz_1e21_V_per_m2": 5.75, "asymmetry": 0.51}, "F3": {"Vzz_1e21_V_per_m2": 4.51, "asymmetry": 0.99}}}, "ground_state": {"method": "r²SCAN", "program": "dft", "energy_above_hull_meV_per_atom": 0, "magnetic_order": "none"}, "notes_on_the_results": {"notes": ["Where the asymmetry is near 1, Vzz's sign and axis say little."]}, "run_times": {"this_property": ["r²SCAN single point with electric field gradients (18 atoms, 144 k-points): 38 s on 4 vCPUs (Intel Xeon)."]}}